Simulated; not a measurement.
{"formula": "Fr2KLaCl6", "space_group": "Fm-3m", "property": "band gap", "method": {"name": "HSE06, without phonons or spin–orbit coupling, but for the values that name the coupling", "program": "dft"}, "notes": ["The change that spin–orbit coupling makes to the gap is from HSE06 made self-consistent with it.", "The remaining notes are on the crystal's structure and ground state.", "Nearly all the compounds of Fr from which the hull is built are copies of like elements' compounds, so a missing competing phase is likelier than usual."], "structure": {"cell": {"a": 11.384}, "sites": [["Fr", "8c", 0.25, 0.25, 0.25], ["K", "4a", 0, 0, 0], ["La", "4b", 0.5, 0.5, 0.5], ["Cl", "24e", 0.2578, 0, 0]], "relaxed_in": "r²SCAN+rVV10", "starting_structure": "a guess, made by putting other elements into another crystal's structure, with its cell estimated from like compounds, by learned potentials and a fit to DFT's volumes"}, "values": {"band_gap_eV": 6.22, "gap_type": "direct", "valence_top_at": "Γ", "conduction_bottom_at": "Γ", "least_direct_gap_eV": 6.22, "band_gap_with_spin_orbit_eV": 6.2, "least_direct_gap_with_spin_orbit_eV": 6.2}, "ground_state": {"method": "r²SCAN+rVV10", "program": "dft", "energy_above_hull_meV_per_atom": 30, "band_gap_eV": 5.52, "band_gap_with_spin_orbit_eV": 5.47, "magnetic_order": "none"}, "notes_on_the_results": {"on_the_method": {"known_error": "In our tests on 19 halides to which it gave over 6 eV, HSE06 was 2 eV narrower than the measured gap on average."}}, "run_times": {"this_property": ["HSE06 single point with band energies (10 atoms, 16 k-points, bands at 2 k-points): 13 s on 16 vCPUs (Intel Xeon).", "HSE06 single point (10 atoms, 2×2×2 k-mesh): 4 s on 16 vCPUs (AMD EPYC).", "HSE06+SOC single point (10 atoms, 2×2×2 k-mesh): 61 s on 32 vCPUs (Intel Xeon).", "Together these used 37 vCPU-minutes."]}}